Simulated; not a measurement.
{"material": "amorphous SiO₂/largely crystalline HfO₂ with an oxide layer of 50% Ba and 50% Ta", "family": "dipole layers between amorphous silica and largely crystalline hafnia", "design": {"dopant": "Ta", "codopant": "Ba", "share": 50}, "added_cations_1e14_per_cm2": {"Ba": 3.63, "Ta": 3.63}, "method": "Learned potentials made this structure. NEP89 quenched the two films, and PET-MAD relaxed them, and then, with every mass set to 25 u, melted the middle of the stack at 5000 K, held it at 3200 K for 4.5 ps, cooled it to 1400 K in 9 ps and then to 100 K, and relaxed it. r²SCAN at 500 eV (PAW, Γ point, dipole correction) then relaxed it for up to 12 steps, towards 0.12 eV/Å. Atoms tagged 0 stayed where the potentials put them, and those tagged 2 moved as one body. The undoped stacks' and crystalline oxides' values were calculated beforehand in the DFT code, with the same PAW files. A threshold shift is the vacuum step of a blank, which is the same stack with a layer of HfO₂, less this stack's.", "check_against_measurements": "This method missed its check: for six elements, differences between mean shifts were 0.32 V off, where 0.25 was allowed and predicting no change gives 0.44. That supports a large change's direction, and not its size. The other quantities are unchecked. No measured shift was compared for Ba.", "limits": "There is no silicon channel, gate metal or fixed charge, and the layer was put at the interface by hand. The potentials have no explicit long-range electrostatics. PET-MAD's energies favour large dipoles more than r²SCAN's do, so it probably exaggerates differences between layers. The slab's free faces can set its gap. The melt's height is fixed by an assumed volume for each oxide, which the added thickness mostly repeats.", "note": "This is one small glass. Its step scatters from glass to glass by 0.6 to 1.2 V, depending on the layer, so only the mean of many is a prediction. A state's shares are as the DFT code divides it among the atoms, and another division would give other shares.", "zero_of_the_shifts": "The blank only adds HfO₂ to HfO₂, which should shift nothing, yet its vacuum step lies 0.26 ± 0.05 V from that of the stack with no layer, for an unknown cause. So the zero of these shifts is unsure by about that much, and those from the blank were mostly more negative than the measured ones.", "threshold_shift_of_all_cells_V": {"mean": -0.731, "standard_error": 0.082, "cells": 128, "mean_from_the_stack_with_no_layer": -0.466}, "r2SCAN": {"vacuum_step_hafnia_less_silica_eV": -1.088, "slab_gap_eV": 3.797, "highest_filled_state_shares": {"O": 0.94, "Si": 0.03, "Hf": 0.01, "Ba": 0.01, "Ta": 0.01}, "lowest_empty_state_shares": {"O": 0.41, "Si": 0.0, "Hf": 0.59, "Ba": 0.0, "Ta": 0.0}, "threshold_shift_V": -0.587, "largest_force_left_eV_per_angstrom": 0.24, "dopants": {"Ba": {"effective_coordination_number": 5.76, "oxygen_bond_angstrom": 2.78, "share_of_its_oxygens_on_Si": 0.48, "share_of_its_oxygens_on_Hf": 0.57}, "Ta": {"effective_coordination_number": 4.96, "oxygen_bond_angstrom": 1.937, "share_of_its_oxygens_on_Si": 0.22, "share_of_its_oxygens_on_Hf": 0.61}}, "Si_O_Si_bridges": 43, "oxygens_on_one_Si": 10, "O_O_bonds": 0}, "structure_from_the_learned_potentials": {"cell_angstrom": [10.5, 10.5, 30.0], "elements": "O O O Si O O O Si Si Si O O O O Si O O O O O O O O O O Si Si O O O Si Si O Si O O Si O O O Si Si Si O Si O O Si O O O O O O O O Si O Si O O Si Si O Si O Si Si O Si O O O Hf O O Hf O O Hf O O O Hf O O Hf Hf Hf O O Hf Hf O O O Hf Hf O O O O O O O Hf O Hf Hf Hf O O O O O O O Hf O O Hf O O Hf O Hf O O O Hf Hf O Hf O O O O O O O O Hf Hf O O Ba O Ta O Ba O O Ta O O O O Ta Ta O O Ba Ba O O O", "tags": "1001110110101101100000101001101011100010000010100111001000101100001101112212211111121222211122112122221221111212122211112211211111112121122221211111111111111111111111", "positions_angstrom": [[6.904, 0.123, 12.324], [8.244, 7.063, 5.29], [1.873, 1.411, 7.11], [2.816, 8.198, 13.662], [4.046, 7.269, 13.008], [2.175, 6.044, 10.278], [1.326, 9.439, 7.379], [6.435, 4.972, 10.626], [10.18, 2.815, 9.769], [7.905, 9.722, 8.586], [5.892, 2.439, 12.644], [9.821, 8.393, 6.569], [7.252, 4.64, 12.016], [2.626, 9.407, 12.5], [4.308, 3.884, 6.499], [1.316, 7.648, 13.866], [0.204, 5.337, 14.528], [9.495, 9.501, 8.916], [7.973, 9.884, 5.375], [5.726, 4.216, 5.776], [7.394, 2.097, 5.643], [3.8, 10.243, 7.604], [1.113, 2.78, 14.228], [7.485, 3.846, 7.692], [7.358, 5.777, 9.555], [7.238, 3.66, 6.079], [0.405, 1.994, 6.859], [3.539, 3.846, 10.717], [5.9, 3.565, 10.029], [1.698, 5.361, 7.846], [1.374, 4.317, 14.066], [2.68, 9.256, 8.226], [1.68, 4.744, 12.462], [3.442, 9.741, 11.113], [9.773, 1.865, 10.952], [7.784, 0.582, 7.705], [1.443, 4.853, 6.315], [3.001, 4.612, 5.804], [2.686, 4.805, 15.056], [8.394, 4.509, 5.301], [8.338, 4.94, 8.55], [3.43, 1.327, 7.499], [1.965, 6.646, 8.785], [0.536, 7.417, 8.842], [7.47, 9.305, 11.561], [4.382, 4.26, 8.103], [9.263, 4.182, 9.622], [0.031, 8.687, 7.971], [7.431, 8.528, 7.547], [2.474, 9.783, 9.796], [1.127, 3.537, 10.084], [4.373, 0.556, 11.404], [0.649, 3.451, 6.222], [0.347, 5.81, 5.512], [7.122, 9.573, 9.979], [4.195, 2.248, 6.412], [9.213, 5.822, 5.827], [9.158, 5.789, 7.454], [6.594, 3.762, 13.238], [9.852, 1.128, 5.979], [6.53, 8.017, 12.168], [2.092, 4.513, 10.914], [8.248, 0.815, 6.151], [3.086, 7.684, 8.166], [8.273, 8.459, 6.132], [10.147, 2.132, 8.254], [5.052, 7.413, 11.742], [4.389, 3.339, 9.447], [3.798, 1.894, 8.971], [5.484, 0.87, 12.568], [4.415, 8.495, 10.746], [5.249, 5.991, 11.026], [9.074, 1.018, 22.434], [5.151, 9.855, 23.134], [7.572, 9.475, 20.156], [3.877, 2.712, 24.332], [5.35, 6.175, 22.822], [2.038, 9.562, 20.723], [9.384, 7.894, 21.937], [3.378, 4.067, 20.304], [10.088, 10.236, 20.483], [9.808, 5.673, 20.41], [4.787, 4.221, 18.853], [2.77, 7.738, 24.078], [8.987, 7.59, 15.008], [0.982, 4.388, 22.639], [5.244, 2.642, 22.792], [7.704, 0.975, 23.97], [0.313, 6.384, 22.622], [9.517, 1.819, 15.817], [7.287, 5.555, 19.423], [5.878, 9.616, 18.908], [2.53, 4.391, 23.941], [3.331, 9.692, 24.527], [8.901, 3.813, 22.138], [7.073, 6.928, 21.772], [10.412, 2.586, 22.899], [3.239, 0.722, 20.311], [5.95, 8.123, 23.624], [6.799, 5.963, 24.319], [3.737, 4.295, 22.296], [6.265, 4.361, 22.415], [9.855, 0.305, 18.083], [8.664, 9.496, 23.932], [1.076, 8.333, 23.169], [0.215, 7.128, 15.637], [7.513, 3.287, 17.618], [3.032, 9.194, 16.987], [8.508, 4.028, 20.145], [7.925, 7.597, 23.493], [2.196, 2.399, 20.298], [9.073, 2.645, 24.451], [5.086, 5.666, 16.64], [1.399, 2.721, 24.504], [1.501, 6.146, 24.383], [1.054, 0.729, 22.963], [3.428, 8.455, 15.132], [8.144, 7.469, 20.053], [1.033, 8.742, 16.667], [4.489, 6.192, 20.442], [10.162, 9.825, 22.37], [3.804, 7.765, 22.42], [5.095, 9.869, 16.763], [5.837, 2.445, 18.816], [6.088, 0.032, 24.71], [5.484, 6.171, 18.604], [4.741, 2.507, 20.699], [7.291, 2.439, 20.236], [4.767, 9.518, 20.727], [3.25, 7.939, 20.405], [8.636, 0.869, 19.563], [6.734, 1.014, 15.525], [7.836, 4.289, 23.817], [2.264, 0.024, 18.437], [6.368, 0.914, 22.405], [1.671, 6.629, 21.034], [6.82, 7.788, 18.411], [6.598, 2.728, 24.3], [9.229, 6.021, 23.829], [3.754, 0.916, 22.456], [3.955, 6.003, 24.341], [0.584, 9.463, 18.869], [2.63, 1.111, 24.102], [4.609, 0.843, 18.841], [2.905, 0.544, 16.028], [9.686, 6.631, 12.393], [4.108, 2.584, 14.554], [0.736, 6.199, 19.122], [1.935, 4.746, 19.017], [6.505, 8.285, 15.19], [7.706, 3.46, 14.365], [8.956, 9.008, 11.976], [7.848, 2.409, 15.982], [0.184, 5.952, 17.343], [4.976, 2.741, 16.761], [4.906, 0.176, 13.919], [7.051, 0.712, 18.291], [4.648, 1.044, 15.639], [4.427, 4.249, 15.467], [9.86, 7.827, 19.072], [4.306, 8.107, 18.511], [10.355, 0.856, 13.122], [1.012, 2.327, 17.383], [5.542, 4.76, 14.01], [9.758, 2.671, 19.519], [1.931, 7.696, 18.761]]}, "structure_after_r2SCAN": {"cell_angstrom": [10.5, 10.5, 30.0], "elements": "O O O Si O O O Si Si Si O O O O Si O O O O O O O O O O Si Si O O O Si Si O Si O O Si O O O Si Si Si O Si O O Si O O O O O O O O Si O Si O O Si Si O Si O Si Si O Si O O O Hf O O Hf O O Hf O O O Hf O O Hf Hf Hf O O Hf Hf O O O Hf Hf O O O O O O O Hf O Hf Hf Hf O O O O O O O Hf O O Hf O O Hf O Hf O O O Hf Hf O Hf O O O O O O O O Hf Hf O O Ba O Ta O Ba O O Ta O O O O Ta Ta O O Ba Ba O O O", "tags": "1001110110101101100000101001101011100010000010100111001000101100001101112212211111121222211122112122221221111212122211112211211111112121122221211111111111111111111111", "positions_angstrom": [[6.861, 0.087, 12.294], [8.244, 7.063, 5.29], [1.873, 1.411, 7.11], [2.641, 8.15, 13.424], [3.902, 7.237, 12.819], [2.166, 6.021, 10.267], [1.326, 9.439, 7.379], [6.421, 4.957, 10.61], [10.195, 2.819, 9.755], [7.905, 9.722, 8.586], [5.825, 2.412, 12.552], [9.821, 8.393, 6.569], [7.198, 4.612, 12.022], [2.567, 9.43, 12.358], [4.308, 3.884, 6.499], [1.13, 7.62, 13.526], [-0.011, 5.36, 14.248], [9.495, 9.501, 8.916], [7.973, 9.884, 5.375], [5.726, 4.216, 5.776], [7.394, 2.097, 5.643], [3.8, 10.243, 7.604], [0.889, 2.813, 14.251], [7.485, 3.846, 7.692], [7.388, 5.776, 9.578], [7.238, 3.66, 6.079], [0.405, 1.994, 6.859], [3.56, 3.835, 10.711], [5.922, 3.548, 9.99], [1.698, 5.361, 7.846], [1.192, 4.325, 13.96], [2.68, 9.256, 8.226], [1.618, 4.644, 12.382], [3.416, 9.761, 11.008], [9.757, 1.916, 10.955], [7.784, 0.582, 7.705], [1.443, 4.853, 6.315], [3.001, 4.612, 5.804], [2.468, 4.853, 14.967], [8.394, 4.509, 5.301], [8.338, 4.94, 8.55], [3.43, 1.327, 7.499], [1.965, 6.646, 8.785], [0.536, 7.417, 8.842], [7.4, 9.268, 11.511], [4.382, 4.26, 8.103], [9.303, 4.214, 9.609], [0.031, 8.687, 7.971], [7.431, 8.528, 7.547], [2.402, 9.826, 9.742], [1.17, 3.501, 9.99], [4.398, 0.543, 11.213], [0.649, 3.451, 6.222], [0.347, 5.81, 5.512], [7.061, 9.579, 9.935], [4.195, 2.248, 6.412], [9.213, 5.822, 5.827], [9.158, 5.789, 7.454], [6.414, 3.768, 13.204], [9.852, 1.128, 5.979], [6.422, 8.004, 12.077], [2.097, 4.472, 10.862], [8.248, 0.815, 6.151], [3.086, 7.684, 8.166], [8.273, 8.459, 6.132], [10.147, 2.132, 8.254], [4.964, 7.398, 11.605], [4.401, 3.328, 9.438], [3.798, 1.894, 8.971], [5.441, 0.85, 12.434], [4.347, 8.49, 10.604], [5.215, 5.982, 10.899], [8.374, 1.111, 22.033], [4.45, 9.947, 22.734], [7.061, 9.622, 19.776], [3.176, 2.805, 23.931], [4.649, 6.268, 22.421], [1.503, 9.668, 20.273], [8.707, 7.982, 21.536], [2.783, 4.194, 19.869], [9.57, 10.251, 20.104], [9.175, 5.808, 20.0], [4.156, 4.292, 18.34], [2.07, 7.83, 23.677], [8.706, 7.609, 14.582], [0.282, 4.481, 22.238], [4.543, 2.735, 22.391], [7.004, 1.068, 23.569], [-0.388, 6.477, 22.221], [9.117, 1.809, 15.52], [6.682, 5.625, 19.105], [5.402, 9.729, 18.56], [1.83, 4.484, 23.54], [2.63, 9.785, 24.126], [8.209, 3.985, 21.783], [6.38, 7.074, 21.348], [9.711, 2.679, 22.498], [2.711, 0.813, 19.881], [5.249, 8.216, 23.222], [6.098, 6.055, 23.918], [3.036, 4.388, 21.895], [5.564, 4.453, 22.014], [9.386, 0.549, 17.798], [7.964, 9.589, 23.531], [0.375, 8.426, 22.768], [-0.109, 7.186, 15.266], [7.545, 3.347, 17.683], [2.616, 9.272, 16.648], [8.021, 4.063, 19.73], [7.225, 7.69, 23.092], [1.706, 2.481, 19.694], [8.372, 2.738, 24.05], [4.951, 5.781, 16.287], [0.699, 2.814, 24.103], [0.8, 6.239, 23.982], [0.354, 0.822, 22.562], [3.167, 8.391, 14.922], [7.602, 7.52, 19.695], [0.618, 8.89, 16.243], [3.851, 6.223, 20.056], [9.461, 9.918, 21.969], [3.103, 7.858, 22.019], [4.754, 9.882, 16.514], [5.357, 2.589, 18.57], [5.387, 0.125, 24.308], [4.968, 6.268, 18.272], [4.161, 2.658, 20.309], [6.746, 2.514, 19.998], [4.206, 9.613, 20.348], [2.668, 8.031, 20.014], [8.153, 0.991, 19.339], [6.488, 0.873, 15.238], [7.136, 4.381, 23.416], [1.798, 0.127, 18.036], [5.667, 1.006, 22.004], [1.028, 6.758, 20.633], [6.322, 7.885, 18.06], [5.897, 2.82, 23.899], [8.528, 6.114, 23.428], [3.053, 1.008, 22.055], [3.255, 6.096, 23.94], [0.07, 9.6, 18.457], [1.929, 1.204, 23.702], [4.182, 0.974, 18.47], [2.664, 0.574, 15.676], [9.63, 6.553, 12.0], [3.839, 2.629, 14.387], [0.16, 6.353, 18.751], [1.312, 4.857, 18.631], [6.226, 8.146, 15.074], [7.226, 3.511, 14.561], [8.901, 8.963, 11.836], [7.477, 2.24, 16.052], [-0.361, 6.095, 16.967], [5.086, 2.789, 16.42], [4.667, 0.174, 13.688], [6.642, 0.938, 17.879], [4.459, 1.049, 15.376], [4.247, 4.298, 15.215], [9.322, 7.978, 18.692], [3.818, 8.186, 18.182], [10.155, 0.789, 13.129], [0.671, 2.46, 16.999], [5.208, 4.791, 13.665], [9.383, 2.618, 19.811], [1.409, 7.792, 18.342]]}, "run_times": ["melt and quench of 2 cells with the learned potential PET-MAD, 64 runs (166 atoms): 1,967 to 9,373 s each on 4 vCPUs (AMD EPYC, Intel Xeon).", "r²SCAN relaxation, 128 runs (166 atoms): 128 to 1,095 s each on 16 vCPUs (AMD EPYC, Intel Xeon).", "HSE06 single point, 4 runs (166 atoms): 546 to 1,048 s each on 16 vCPUs (AMD EPYC, Intel Xeon)."]}